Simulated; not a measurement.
{"material": "amorphous Hf₉₃Ti₇ oxide", "nominal_atomic_percent": {"Hf": 31.0, "O": 66.67, "Ti": 2.33}, "how_its_cells_were_made": "The learned potential PET-MAD-S 1.6 cooled 6 melts of about 100 atoms (starting temperature 4300 to 4500 K) at 95 to 280 K/ps, with its pressure corrected to DFT's, to 45% of their starting temperature, and then to 300 K in a few ps. VASP, in r²SCAN+rVV10 without spin, then relaxed each glass's atoms and volume at 0 K. Springs kept the hot anions from pairing. So fast a quench leaves more disorder than a real glass has, and the composition may really crystallise or unmix.", "cell": "Number 3 of 6. One cell's values scatter about the glass's.", "atoms_in_the_cell": {"Hf": 31, "O": 66, "Ti": 2}, "structure": {"method": "A learned potential's quench, last relaxed in r²SCAN+rVV10 by our DFT code.", "cubic_cell_side_angstrom": 10.72, "positions_angstrom": {"Hf": [[0.1, 2.24, 2.39], [2.73, 0.73, 6.77], [6.26, 10.31, 8.91], [5.32, 5.07, 6.58], [5.9, 4.99, 3.41], [7.8, 2.75, 8.71], [10.51, 2.23, 6.18], [5.74, 1.86, 6.21], [10.04, 10.63, 8.66], [4.84, 8.16, 3.65], [0.79, 4.18, 10.5], [0.67, 9.89, 0.84], [7.0, 6.58, 8.7], [3.02, 3.66, 4.82], [2.86, 6.98, 1.23], [10.15, 7.77, 2.84], [8.22, 0.07, 3.85], [9.45, 4.88, 4.62], [2.39, 6.89, 5.28], [2.89, 0.73, 3.46], [2.57, 8.94, 9.1], [8.08, 8.01, 6.22], [0.17, 9.69, 5.56], [10.34, 5.82, 7.69], [2.86, 5.51, 8.39], [4.77, 8.71, 6.77], [6.85, 8.06, 1.33], [4.51, 10.33, 0.96], [8.74, 5.25, 0.85], [3.27, 3.45, 1.34], [8.27, 0.27, 0.68]], "O": [[4.72, 8.23, 1.45], [4.79, 6.1, 4.77], [1.87, 10.65, 4.98], [4.97, 3.14, 0.04], [1.33, 6.7, 7.15], [3.12, 7.11, 3.17], [2.84, 3.8, 9.82], [2.6, 7.03, 9.79], [9.07, 8.91, 4.43], [9.79, 4.14, 6.61], [7.57, 1.84, 10.46], [4.3, 10.1, 3.04], [3.62, 8.56, 5.14], [8.93, 1.29, 2.39], [1.72, 5.16, 4.6], [9.55, 1.96, 8.12], [1.02, 4.57, 8.49], [2.02, 2.65, 3.26], [4.84, 0.01, 6.89], [7.56, 4.68, 9.68], [9.9, 0.63, 4.95], [3.3, 4.59, 6.66], [6.62, 3.53, 7.24], [1.7, 2.52, 6.12], [8.68, 7.23, 1.3], [6.92, 1.15, 7.83], [4.56, 9.04, 8.95], [4.16, 3.98, 3.02], [9.48, 9.34, 7.03], [10.01, 5.51, 10.0], [1.81, 5.18, 1.15], [10.27, 3.07, 4.22], [0.58, 9.3, 9.53], [0.81, 8.01, 4.51], [5.12, 5.31, 8.77], [6.43, 6.87, 10.54], [3.75, 1.4, 1.6], [8.29, 10.11, 9.44], [4.13, 2.31, 7.65], [10.2, 0.62, 10.68], [1.09, 0.38, 2.4], [3.86, 1.57, 5.06], [9.48, 6.57, 5.76], [7.59, 4.56, 4.33], [6.99, 1.1, 4.9], [6.71, 8.57, 7.82], [5.23, 3.63, 5.16], [6.43, 9.83, 0.2], [3.92, 6.9, 7.15], [8.83, 7.05, 8.22], [0.57, 0.43, 7.08], [9.81, 5.78, 2.86], [2.46, 0.78, 8.89], [2.52, 9.38, 7.19], [7.15, 9.87, 2.43], [6.28, 8.62, 5.25], [1.43, 2.54, 0.79], [6.86, 4.68, 1.51], [6.41, 6.96, 2.96], [9.65, 9.5, 1.78], [2.73, 9.59, 0.38], [4.86, 0.74, 9.94], [0.98, 7.93, 1.58], [6.85, 6.34, 6.67], [9.92, 3.65, 1.15], [4.3, 5.48, 0.93]], "Ti": [[3.69, 2.06, 9.34], [5.67, 4.78, 10.68]]}}, "density": {"method": "The volume that VASP's r²SCAN+rVV10 gave after the learned potential's quench.", "known_error": "It was 4% from the measured density (root mean square) in 45 oxide glasses and dense films.", "g_per_cm3": 9.01}, "thermal_conductivity": {"method": "Calculated by the harmonic theory of Allen and Feldman, in r²SCAN+rVV10 without spin, by our plane-wave PAW DFT code. That relaxed the cell's atoms again at its volume, to 0.003 eV/Å, and found its force constants by perturbation theory, at 500 eV and Γ. They were interpolated to 4×4×4 wavevectors, with the long-ranged forces of the Born charges. A mode's diffusivity sums its couplings to the others by the heat flux, and we gave that sum's delta function a Gaussian's standard deviation of 1.1 meV, which is four spacings of the lower half of the modes. The modes have Bose–Einstein statistics, and the structure is frozen at every temperature. Anharmonicity, the long free paths of sound waves, any electrons' heat and a film's interfaces are left out.", "known_error": "It usually reads low, and it failed its check on films. For about 55 bulk oxide glasses at room temperature, it gave a median 0.8 of the measured value, and 0.65 to 1.1 for eight in ten. About a quarter of those were measured as diffusivities, which we multiplied by our own heat capacities. For 19 oxide and nitride films the median was 0.8 too, but that range was 0.5 to 1.6, and it predicted the changes between one laboratory's films no better than assuming none. In–Zn and In–Ga–Zn oxides read 0.45 to 0.75, and no oxide of Hf or Zr could be checked. Other temperatures are nearly unchecked, and the cold values can be much lower still, as Si₃N₄'s was at 100 K.", "at_300_k_w_per_m_k": 0.808, "along_x_y_and_z_at_300_k_w_per_m_k": [0.798, 0.781, 0.844], "by_temperature_w_per_m_k": {"100 K": 0.393, "150 K": 0.54, "200 K": 0.657, "250 K": 0.744, "300 K": 0.808, "400 K": 0.889, "500 K": 0.935, "600 K": 0.963}}, "dielectric_response": {"method": "Perturbation theory in r²SCAN+rVV10 by our DFT code, on a shifted 2×2×2 mesh, with the ions' part from the harmonic modes at Γ. One soft mode can dominate that part in a cell.", "known_error": "These weren't themselves checked against measurements. In 356 oxide cells both constants were a median 2% above those of a method in VASP, whose static constant erred by about 25% against measured oxides. That one was 1.6 to 1.8 times too high for five of nine films with much La or Zr, and only 0.4 to 0.6 of the four highest measured constants, those of Nb₂O₅, SrTa₂O₆, LaLuO₃ and a bismuth borate.", "electronic_dielectric_constant": 4.36, "static_dielectric_constant": 18.8, "mean_born_charges_e": {"Hf": 4.97, "O": -2.47, "Ti": 4.46}}, "notes_on_the_results": {"remarks": ["1 of the 6 melts showed Bragg peaks at first, and ended amorphous only when cooled again, faster."]}, "run_times": ["r²SCAN+rVV10 relaxation, perturbation theory with a field and Allen–Feldman sums in our DFT code (99 atoms): 869 s on 16 vCPUs (AMD EPYC)."]}